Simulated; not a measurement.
{"formula": "K2MoBrCl6", "space_group": "P1", "property": "relaxed structure and formation energy", "method": {"name": "r²SCAN+U+rVV10 (U = 2.7 eV on Mo)", "program": "dft", "known_error": "On oxides and halides with a U in our tests, it missed measured formation enthalpies by 0.03 eV per atom and volumes by 2% on average. Its competing phases and elements may have used any of our builds. Put on one zero, their energies agreed within 0.13 meV per atom in nine of ten, but about one magnetic run in fifty ended in another state."}, "notes": ["DFT took every step of the relaxation. No distortion of lower symmetry was looked for, except any that an order of spins or orbitals brings, so the crystal may be unstable against one.", "The hull is built from a list of measured and predicted phases of these elements, in the same method. Most of those were relaxed by a learned potential and then loosely by DFT, which in a few left the potential's cell as it was.", "The energies of the metals with a U, and of O₂, F₂ and Cl₂, each have a shift that is fitted to measured formation enthalpies.", "A label such as K1 counts that element's sites, in the structure's order.", "The formation energy is relative to bcc K, Mo's fitted energy, solid Br₂ and Cl₂'s fitted energy.", "Our list of phases has no other structure of this formula, so none was compared.", "r²SCAN+U+rVV10 can choose the wrong magnetic order, or give one to a crystal that really has none."], "caution": "Some of these results are doubtful; see the notes after them.", "values": {"formation_energy_eV_per_atom": -1.362, "energy_above_hull_meV_per_atom": 147, "band_gap_eV": 0.9, "gap_is_direct": false, "least_direct_gap_eV": 0.95, "density_g_per_cm3": 2.45, "volume_Å3_per_atom": 31.68, "magnetic_order": "ferrimagnetic", "kind_of_order_is_decided_in_this_method": false, "net_moment_μB_per_formula_unit": 1.0, "dimensions_of_bonding": 3, "is_polar": true, "nearest_neighbours_Å": {"Mo–Cl": 2.35, "Br–Cl": 2.83, "K–Cl": 3.0}, "neighbours": {"K1": "7 Cl at 3.00 to 3.51 Å and 1 Br at 3.30 Å", "K2": "6 Cl at 3.12 to 3.29 Å and 2 Br at 3.45 and 3.47 Å", "Mo": "6 Cl at 2.35 to 2.43 Å [MoCl₆ octahedron, angles 87 to 93°]", "Br": "1 Cl at 2.83 Å and 3 K (1 at 3.30, 1 at 3.45 and 1 at 3.47 Å)", "Cl1": "1 Mo at 2.43 Å and 3 K (1 at 3.21, 1 at 3.23 and 1 at 3.51 Å)", "Cl2, Cl3, Cl5 and Cl6": "1 Mo at 2.35 to 2.43 Å and 2 K at 3.00 to 3.29 Å", "Cl4": "1 Mo at 2.39 Å, 1 Br at 2.83 Å and 2 K at 3.12 and 3.28 Å"}, "shortest_distances_of_other_pairs_Å": {"K–Mo": 3.95}, "lowest_mixture_of_other_formulas": [{"formula": "K2MoCl6", "space_group": "I4/m", "share_of_atoms": 0.9, "formation_energy_eV_per_atom": -1.676, "structure_is_from": "our own calculations"}, {"formula": "Br2", "share_of_atoms": 0.1}], "energy_above_that_mixture_meV_per_atom": 147, "lower_form_from_a_second_start": {"space_group": "P1", "cell": {"a": 6.82, "b": 6.788, "c": 8.498, "alpha": 61.65, "beta": 69.71, "gamma": 60.35}, "sites": [["K", "1a", 0, 0, 0], ["K", "1a", 0.4018, 0.5326, 0.6852], ["Mo", "1a", 0.6179, 0.5991, 0.1821], ["Br", "1a", 1.0876, 0.1416, 0.5648], ["Cl", "1a", 0.0005, 0.4838, 1.0321], ["Cl", "1a", 0.2369, 0.6968, 0.3332], ["Cl", "1a", 0.5054, 0.98, 0.9243], ["Cl", "1a", 0.5357, 0.4243, 1.0376], ["Cl", "1a", 0.6845, 0.7767, 0.3271], ["Cl", "1a", 0.7278, 0.2102, 0.4322]]}}, "structure": {"cell": {"a": 6.809, "b": 6.622, "c": 8.53, "alpha": 65.76, "beta": 69.53, "gamma": 68.29}, "sites": [["K", "1a", 0, 0, 0], ["K", "1a", 0.374, 0.4649, 0.596], ["Mo", "1a", 0.6087, 0.583, 0.0815], ["Br", "1a", 0.9024, 0.3595, 0.6135], ["Cl", "1a", -0.0152, 0.5684, 0.9217], ["Cl", "1a", 0.237, 0.5856, 0.2487], ["Cl", "1a", 0.4927, 0.9255, 0.8475], ["Cl", "1a", 0.5721, 0.3752, 0.926], ["Cl", "1a", 0.6064, 0.8025, 0.2396], ["Cl", "1a", 0.7299, 0.2361, 0.2977]], "relaxed_in": "r²SCAN+U+rVV10 (U = 2.7 eV on Mo)", "before_relaxation": {"source": "a calculated one from the Alexandria database", "space_group": "P1", "cell": {"a": 6.662, "b": 7.254, "c": 8.829, "alpha": 71.27, "beta": 76.95, "gamma": 65.96}, "sites": [["K", "1a", 0, 0, 0], ["K", "1a", 0.4785, 0.3288, 0.6029], ["Mo", "1a", 0.6664, 0.5974, 0.1114], ["Br", "1a", 0.9873, 0.291, 0.6435], ["Cl", "1a", 0.0161, 0.5539, 0.9654], ["Cl", "1a", 0.3108, 0.6412, 0.2625], ["Cl", "1a", 0.5234, 0.9524, 0.9466], ["Cl", "1a", 0.567, 0.4886, 0.9292], ["Cl", "1a", 0.7428, 0.7233, 0.2942], ["Cl", "1a", 0.8046, 0.2516, 0.273]]}}, "notes_on_the_results": {"notes": ["A second start reached a lower form with another magnetic state, so the kind of order isn't decided.", "The crystal's relaxation moved far from the starting structure.", "Started from a learned potential's guess instead, DFT relaxes the crystal into another form, with space group P1 and 29.77 Å³ per atom, which is 4 meV per atom lower. That form is ferromagnetic, with moments of up to 1.37 μB within atomic spheres.", "Neighbours in that form: K1 has 8 Cl at 3.04 to 3.77 Å and 1 Br at 3.26 Å [1 more Cl at 4.07 Å]. K2 has 6 Cl at 3.06 to 3.27 Å and 1 Br at 3.39 Å [1 more Br at 4.12 Å]. Mo has 6 Cl at 2.35 to 2.43 Å [MoCl₆ octahedron]. Br has 1 Cl at 2.79 Å and 2 K at 3.26 and 3.39 Å. Cl1 has 1 Mo at 2.38 Å and 3 K (1 at 3.27, 1 at 3.38 and 1 at 3.42 Å). Cl2 and Cl5 have 1 Mo at 2.35 to 2.37 Å and 2 K at 3.04 to 3.17 Å. Cl3 and Cl4 have 1 Mo at 2.40 to 2.43 Å and 3 K (2 at 3.08 to 3.22 and 1 at 3.72 to 3.77 Å). Cl6 has 1 Mo at 2.42 Å, 1 Br at 2.79 Å (Mo–Cl–Br 110°) and 1 K at 3.27 Å. The shortest K–Mo distance is 3.89 Å.", "The other values and the later notes are of the crystal, and not of that form.", "The magnetic order is undecided, since the lowest states are too close to rank with confidence.", "Occupations of the d shells' natural orbitals, out of 1 for each spin, with U = 2.7 eV on Mo: Mo, majority 0.98, 0.94, 0.45, 0.41, 0.32 and minority 0.38 × 2, 0.21, 0.16 × 2.", "The electrons with a U may settle in several states, and this is the lowest that a search found in this cell.", "The band gap is indirect, from the zone-boundary point k = (0.5, 0.5, 0.5) to the zone-boundary point k = (0, 0.5, 0.5). Both edges of the gap belong to the majority spin. The least direct gap within one spin lies at the zone-boundary point k = (0.5, 0.5, 0.5). Here k is in the reciprocal axes of the conventional cell.", "The gap in r²SCAN+U+rVV10 may be too narrow, but a U on Mo or W can also open a gap in a crystal that is really a metal."]}, "run_times": {"relaxation_and_ground_state": ["The learned potential PET-MAD, first guess at the structure, which DFT may not use (10 atoms): 11 s on 4 vCPUs (AMD EPYC).", "r²SCAN+U+rVV10 single point, 50 runs (spin-polarised): from 7 s (10 atoms, 36 k-points) to 96 s (20 atoms, 90 k-points) on 16 vCPUs, summing to 13 min.", "r²SCAN+U+rVV10 single point, 6 runs (10 atoms, light settings): from 8 s (48 k-points) to 12 s (3×3×3 k-mesh, spin-polarised) on 4 vCPUs (AMD EPYC), summing to 59 s.", "r²SCAN+U+rVV10 search for the lowest filling of the orbitals, 4 runs (10 atoms, spin-polarised, light settings): from 18 s to 85 s (both of those: 12 k-points) on 4 vCPUs (AMD EPYC), summing to 3.6 min.", "r²SCAN+U+rVV10 relaxation, 5 runs (10 atoms, spin-polarised): from 8 s (36 k-points, 2 steps) to 2.2 min (60 k-points, 17 steps) on 16 vCPUs, summing to 3.8 min.", "r²SCAN+U+rVV10 single point with band energies, 3 runs (10 atoms, 144 k-points, spin-polarised): from 17 s (bands at 30 k-points) to 46 s (bands at 45 k-points) on 16 vCPUs, summing to 89 s.", "Together these used 5.2 vCPU-hours."]}}